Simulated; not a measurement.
{"material": "amorphous Si₅₂H₄₈ at 2.115 g/cm³", "nominal_atomic_percent": {"H": 48.0, "Si": 52.0}, "how_its_cells_were_made": "Learned potentials (NEPs) cooled 6 melts of about 150 atoms (starting temperature 1600 to 2000 K) at 4.3 to 67 K/ps, at the stated density. Of several coolings of each, the amorphous one of lowest energy was annealed by the learned potential PET-MAD. The amorphous ones were 6 from NEP89. VASP, in r²SCAN+rVV10 without spin, then relaxed each glass's atoms at 0 K. Springs hindered gas molecules from forming while it was hot. The density is an input. So fast a quench leaves far more dangling bonds than a real film has, and the composition may really crystallise or unmix.", "cell": "Number 2 of 6. One cell's values scatter about the glass's.", "atoms_in_the_cell": {"H": 72, "Si": 78}, "structure": {"method": "A learned potential's quench, last relaxed in r²SCAN+rVV10 by our DFT code.", "cubic_cell_side_angstrom": 12.112, "positions_angstrom": {"H": [[10.73, 11.18, 4.44], [11.76, 7.75, 10.8], [7.48, 2.53, 7.63], [6.75, 1.98, 9.88], [3.77, 4.13, 5.57], [0.75, 3.71, 10.57], [11.14, 2.99, 10.89], [2.71, 9.34, 3.65], [10.1, 10.23, 6.52], [9.07, 6.24, 9.67], [10.41, 1.87, 4.7], [10.47, 1.69, 0.53], [6.96, 11.84, 0.5], [3.61, 1.28, 2.27], [3.15, 9.4, 8.91], [0.23, 10.08, 5.81], [2.09, 11.81, 2.74], [8.11, 10.1, 11.64], [10.09, 8.57, 11.87], [4.47, 5.96, 6.02], [1.36, 0.56, 8.95], [0.26, 1.99, 3.95], [4.25, 1.46, 4.53], [3.02, 3.15, 3.49], [0.55, 10.74, 8.42], [0.4, 1.02, 1.4], [2.97, 7.03, 0.33], [6.3, 4.73, 12.05], [0.27, 11.86, 7.06], [6.73, 11.04, 3.46], [3.79, 6.24, 8.64], [5.3, 11.76, 6.06], [3.78, 4.42, 7.42], [11.77, 11.71, 2.67], [5.45, 8.14, 8.97], [3.07, 8.6, 6.34], [0.92, 5.81, 10.74], [5.1, 10.02, 0.49], [4.46, 7.85, 1.06], [7.66, 4.51, 9.17], [4.23, 11.26, 3.47], [8.61, 11.14, 1.39], [1.42, 9.06, 10.2], [8.55, 2.89, 10.35], [9.93, 0.33, 2.86], [9.04, 10.21, 3.58], [10.75, 3.64, 6.25], [9.34, 9.15, 10.19], [8.39, 5.14, 11.12], [1.83, 10.62, 7.0], [8.74, 4.37, 6.9], [11.36, 8.63, 6.9], [2.52, 6.3, 6.77], [6.23, 8.63, 11.25], [5.05, 11.85, 1.41], [2.67, 2.15, 5.2], [0.7, 1.86, 11.25], [3.26, 10.97, 5.22], [5.44, 6.12, 1.1], [6.86, 9.27, 4.61], [10.06, 10.96, 11.77], [3.48, 8.72, 11.37], [7.88, 9.13, 6.36], [7.29, 9.25, 9.38], [3.69, 7.28, 4.36], [6.67, 10.54, 7.56], [1.71, 7.17, 9.25], [8.28, 10.83, 5.37], [0.83, 10.06, 3.92], [8.65, 0.74, 11.28], [8.31, 7.53, 10.94], [1.1, 11.96, 5.01]], "Si": [[11.22, 11.4, 10.96], [4.5, 0.3, 0.17], [6.77, 0.42, 3.44], [11.8, 9.86, 9.23], [11.18, 6.01, 7.77], [0.66, 3.69, 1.26], [1.95, 7.62, 6.39], [1.63, 7.32, 2.31], [6.73, 2.89, 0.51], [1.2, 2.7, 7.62], [2.77, 0.41, 9.42], [0.21, 8.0, 7.87], [7.86, 0.9, 0.42], [2.49, 11.7, 11.57], [8.38, 8.26, 7.45], [10.43, 0.82, 9.38], [5.35, 5.56, 2.46], [2.9, 4.33, 4.38], [0.91, 10.92, 2.72], [3.71, 2.54, 9.82], [9.76, 3.05, 9.5], [1.81, 3.79, 9.54], [7.59, 3.5, 4.56], [2.96, 1.59, 6.56], [4.49, 2.59, 11.98], [10.95, 10.01, 5.32], [6.38, 7.27, 8.18], [10.62, 7.81, 4.56], [5.51, 8.95, 5.17], [0.11, 5.9, 1.38], [8.88, 2.97, 7.37], [9.5, 3.35, 3.22], [10.66, 8.75, 1.12], [6.47, 0.78, 9.03], [8.53, 11.88, 8.52], [11.77, 1.0, 7.53], [3.36, 5.82, 11.67], [7.16, 7.46, 11.88], [2.6, 6.0, 9.5], [7.03, 9.9, 10.66], [0.58, 0.64, 12.1], [8.66, 4.22, 0.14], [8.79, 1.22, 2.48], [3.42, 6.28, 3.29], [8.83, 5.3, 2.11], [5.27, 1.71, 7.13], [2.17, 11.63, 5.97], [10.08, 1.45, 6.07], [5.35, 10.51, 6.87], [10.27, 5.36, 9.74], [3.93, 10.65, 8.71], [6.34, 5.18, 9.12], [12.06, 4.28, 6.62], [0.72, 4.91, 4.63], [10.44, 6.87, 2.41], [7.3, 8.39, 1.9], [5.11, 9.06, 1.61], [4.12, 9.78, 3.54], [8.42, 12.05, 6.21], [7.27, 6.52, 3.21], [0.72, 7.21, 4.45], [7.57, 5.73, 5.34], [6.06, 3.4, 2.71], [11.75, 6.34, 11.26], [9.5, 9.74, 8.83], [9.52, 6.66, 6.26], [6.88, 1.47, 5.5], [11.88, 3.27, 3.35], [5.66, 5.81, 11.24], [4.78, 1.54, 3.16], [4.85, 3.71, 8.15], [5.66, 6.82, 6.09], [3.03, 4.05, 1.04], [2.19, 9.44, 11.41], [10.76, 3.12, 0.21], [5.37, 11.39, 10.39], [0.88, 9.2, 1.18], [8.99, 9.93, 2.14]]}}, "density": {"method": "It's an input.", "g_per_cm3": 2.12}, "pressure": {"method": "The static pressure at that density, in r²SCAN+rVV10 by our DFT code.", "known_error": "It was within 1.5 GPa of VASP's in 19 films. It depends on the quench, and isn't a prediction of a deposited film's stress.", "gpa": 8.6}, "thermal_conductivity": {"method": "Calculated by the harmonic theory of Allen and Feldman, in r²SCAN+rVV10 without spin, by our plane-wave PAW DFT code. That relaxed the cell's atoms again at its volume, to 0.003 eV/Å, and found its force constants by perturbation theory, at 500 eV and the k-point (¼, ¼, ¼). They were interpolated to 4×4×4 wavevectors, with the long-ranged forces of the Born charges. A mode's diffusivity sums its couplings to the others by the heat flux, and we gave that sum's delta function a Gaussian's standard deviation of 1.1 meV, which is four spacings of the lower half of the modes. The modes have Bose–Einstein statistics, and the structure is frozen at every temperature. Anharmonicity, the long free paths of sound waves, any electrons' heat and a film's interfaces are left out.", "known_error": "It failed its check, and can read far too low. For 17 films of silicon nitride, silicon and carbon at room temperature, it gave a median 0.7 of the measured value, and 0.4 to 1.0 for eight in ten. It told them apart no better than one constant does. Hydrogenated silicon came out at a third of the measured value, and a bulk diamond-like carbon at under a tenth. Three carbon films read 0.8 to 1.5 at room temperature, and 0.4 to 0.9 at 100 K.", "at_300_k_w_per_m_k": 0.572, "along_x_y_and_z_at_300_k_w_per_m_k": [0.585, 0.576, 0.555], "by_temperature_w_per_m_k": {"100 K": 0.333, "150 K": 0.424, "200 K": 0.49, "250 K": 0.538, "300 K": 0.572, "400 K": 0.616, "500 K": 0.641, "600 K": 0.656}}, "dielectric_response": {"method": "Perturbation theory in r²SCAN+rVV10 by our DFT code, on a shifted 2×2×2 mesh, with the ions' part from the harmonic modes at Γ. One soft mode can dominate that part in a cell.", "known_error": "These weren't checked against measurements, and defect levels in a quenched cell's gap can inflate them. In 16 cells the electronic constant was a median 7% above that of a method in VASP, and the static one 11%.", "electronic_dielectric_constant": 10.5, "static_dielectric_constant": 13.0, "mean_born_charges_e": {"H": -0.62, "Si": 0.57}}, "run_times": ["r²SCAN+rVV10 relaxation, perturbation theory with a field and Allen–Feldman sums in our DFT code (150 atoms): 1,681 s on 16 vCPUs (AMD EPYC)."]}